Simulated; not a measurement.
{"material": "amorphous SiO₂/largely crystalline HfO₂ with an oxide layer of 50% Cs and 50% Sc", "family": "dipole layers between amorphous silica and largely crystalline hafnia", "design": {"dopant": "Cs", "codopant": "Sc", "share": 50}, "added_cations_1e14_per_cm2": {"Cs": 3.63, "Sc": 3.63}, "method": "Learned potentials made this structure. NEP89 quenched the two films, and PET-MAD relaxed them, and then, with every mass set to 25 u, melted the middle of the stack at 5000 K, held it at 3200 K for 4.5 ps, cooled it to 1400 K in 9 ps and then to 100 K, and relaxed it. r²SCAN at 500 eV (PAW, Γ point, dipole correction) then relaxed it for up to 12 steps, towards 0.12 eV/Å. Atoms tagged 0 stayed where the potentials put them, and those tagged 2 moved as one body. The undoped stacks' and crystalline oxides' values were calculated beforehand in the DFT code, with the same PAW files. A threshold shift is the vacuum step of a blank, which is the same stack with a layer of HfO₂, less this stack's.", "check_against_measurements": "This method missed its check: for six elements, differences between mean shifts were 0.32 V off, where 0.25 was allowed and predicting no change gives 0.44. That supports a large change's direction, and not its size. The other quantities are unchecked. No measured shift was compared for Cs. Measured with Sc alone, in other stacks: −0.05 V for a whole film of its oxide, with fixed charge taken out (Adachi et al., ECS Transactions 11(4), 157, 2007).", "limits": "There is no silicon channel, gate metal or fixed charge, and the layer was put at the interface by hand. The potentials have no explicit long-range electrostatics. PET-MAD's energies favour large dipoles more than r²SCAN's do, so it probably exaggerates differences between layers. The slab's free faces can set its gap. The melt's height is fixed by an assumed volume for each oxide, which the added thickness mostly repeats.", "note": "This is one small glass. Its step scatters from glass to glass by 0.6 to 1.2 V, depending on the layer, so only the mean of many is a prediction. A state's shares are as the DFT code divides it among the atoms, and another division would give other shares.", "zero_of_the_shifts": "The blank only adds HfO₂ to HfO₂, which should shift nothing, yet its vacuum step lies 0.26 ± 0.05 V from that of the stack with no layer, for an unknown cause. So the zero of these shifts is unsure by about that much, and those from the blank were mostly more negative than the measured ones.", "threshold_shift_of_all_cells_V": {"mean": -1.004, "standard_error": 0.094, "cells": 127, "mean_from_the_stack_with_no_layer": -0.738}, "r2SCAN": {"vacuum_step_hafnia_less_silica_eV": 1.549, "slab_gap_eV": 2.454, "highest_filled_state_shares": {"O": 0.95, "Si": 0.0, "Hf": 0.04, "Sc": 0.0, "Cs": 0.0}, "lowest_empty_state_shares": {"O": 0.68, "Si": 0.27, "Hf": 0.0, "Sc": 0.02, "Cs": 0.03}, "threshold_shift_V": -3.209, "largest_force_left_eV_per_angstrom": 0.152, "dopants": {"Cs": {"effective_coordination_number": 4.04, "oxygen_bond_angstrom": 3.018, "share_of_its_oxygens_on_Si": 0.25, "share_of_its_oxygens_on_Hf": 0.69}, "Sc": {"effective_coordination_number": 4.2, "oxygen_bond_angstrom": 2.001, "share_of_its_oxygens_on_Si": 0.07, "share_of_its_oxygens_on_Hf": 0.87}}, "Si_O_Si_bridges": 47, "oxygens_on_one_Si": 2, "O_O_bonds": 0}, "structure_from_the_learned_potentials": {"cell_angstrom": [10.5, 10.5, 30.0], "elements": "O O O O O O Si O O O O Si O Si O O O O O O Si Si O O O Si O O Si Si O O Si O O O Si Si O O O Si O Si O Si O O O O O Si Si Si O O Si Si O Si O Si O Si O O O Si O O O Si O Hf Hf O O Hf O Hf Hf O O Hf O O Hf O O O O O Hf Hf Hf O O O O O O Hf O Hf O O O Hf O Hf O Hf Hf Hf O O Hf O O O O O O Hf O O O O O O O O Hf O O O Hf Hf O O Hf Hf O O Sc Sc Cs O Cs Cs O O Cs O O O O Sc Sc O", "tags": "0111001010010010101010111001010000101100101101000110011100100100110111011222112211222222211111112221222212221112211111212111122211211221212221111111111111111111", "positions_angstrom": [[5.513, 0.102, 5.726], [9.574, 0.748, 10.026], [0.409, 5.989, 13.162], [6.642, 7.212, 10.25], [1.048, 9.253, 6.49], [4.401, 6.578, 8.614], [4.329, 3.531, 9.829], [0.268, 1.223, 5.685], [5.587, 0.94, 12.725], [9.171, 1.807, 7.671], [7.974, 6.078, 5.557], [4.363, 1.974, 12.411], [6.774, 4.021, 6.535], [9.333, 6.546, 8.299], [8.1, 0.281, 12.24], [2.059, 8.61, 8.804], [8.956, 8.848, 10.821], [5.366, 3.629, 8.617], [9.196, 6.495, 9.92], [2.837, 3.448, 9.177], [5.24, 7.627, 9.518], [8.251, 4.642, 6.336], [4.6, 4.802, 10.824], [8.01, 6.909, 12.325], [4.552, 3.477, 13.068], [6.03, 10.327, 8.74], [4.247, 4.987, 6.572], [6.357, 0.006, 10.336], [10.263, 1.562, 8.824], [2.516, 8.452, 10.358], [8.074, 7.434, 7.744], [4.642, 2.486, 6.318], [9.298, 1.867, 6.051], [9.106, 3.44, 5.614], [0.169, 0.194, 12.316], [2.879, 0.58, 6.225], [6.489, 10.343, 11.957], [1.531, 5.946, 12.089], [4.71, 0.629, 8.2], [7.489, 8.835, 5.63], [2.976, 1.17, 12.845], [4.408, 0.924, 6.61], [1.709, 7.308, 11.146], [1.757, 0.69, 11.849], [7.22, 0.104, 7.687], [4.445, 5.02, 12.434], [5.75, 8.758, 8.503], [9.016, 5.047, 7.725], [2.831, 7.26, 6.669], [1.502, 2.052, 11.05], [2.237, 9.916, 11.019], [1.318, 0.357, 6.606], [1.547, 7.996, 7.396], [1.498, 3.388, 10.112], [3.027, 5.679, 12.78], [1.33, 4.709, 10.988], [7.268, 7.373, 6.311], [4.265, 6.544, 6.992], [6.253, 8.836, 12.53], [5.257, 3.793, 7.004], [1.049, 0.831, 8.142], [6.646, 7.326, 13.157], [5.643, 7.14, 6.35], [7.098, 10.354, 6.075], [4.444, 2.222, 10.8], [4.128, 8.207, 10.553], [0.276, 7.023, 7.679], [9.383, 10.322, 11.301], [7.843, 10.494, 15.362], [0.156, 3.083, 9.272], [8.124, 0.929, 5.413], [8.176, 7.405, 10.793], [3.295, 5.138, 18.687], [0.452, 1.878, 24.156], [0.453, 7.133, 24.154], [5.705, 3.031, 24.578], [2.273, 1.979, 20.633], [2.218, 3.487, 19.149], [9.206, 8.283, 24.579], [9.203, 9.718, 23.05], [0.462, 0.833, 20.462], [9.243, 9.911, 20.904], [2.198, 8.281, 24.58], [7.452, 7.134, 24.159], [7.452, 0.629, 22.57], [3.952, 0.629, 22.568], [2.203, 4.467, 23.058], [5.703, 8.282, 24.587], [9.203, 5.84, 24.528], [5.667, 5.22, 20.822], [5.995, 2.022, 20.511], [9.26, 7.174, 20.576], [7.341, 8.774, 16.205], [3.865, 1.263, 17.347], [7.465, 0.723, 20.475], [2.178, 4.653, 20.928], [7.456, 3.355, 22.763], [3.953, 5.88, 22.572], [0.456, 5.872, 22.575], [5.627, 8.843, 17.009], [0.454, 3.346, 22.765], [3.952, 7.131, 24.159], [5.7, 0.591, 24.524], [2.202, 9.716, 23.049], [0.526, 2.237, 18.907], [0.452, 8.596, 22.756], [2.205, 5.839, 24.529], [5.704, 4.472, 23.053], [2.17, 7.212, 20.83], [4.211, 1.154, 20.519], [4.136, 7.704, 19.322], [5.702, 9.719, 23.055], [9.206, 4.469, 23.057], [9.178, 8.629, 19.134], [8.87, 8.097, 17.163], [9.242, 4.671, 20.943], [9.297, 3.494, 19.149], [5.73, 9.958, 20.934], [2.201, 3.028, 24.586], [4.032, 2.512, 18.898], [3.953, 3.354, 22.768], [8.818, 2.454, 17.445], [4.126, 10.443, 18.904], [3.805, 6.021, 20.386], [2.227, 2.503, 17.091], [9.202, 0.588, 24.523], [3.954, 8.602, 22.77], [0.452, 0.622, 22.571], [7.821, 4.793, 18.748], [9.087, 1.962, 20.476], [7.452, 5.881, 22.575], [0.417, 4.749, 18.861], [0.749, 1.056, 17.169], [9.203, 3.03, 24.583], [5.701, 5.84, 24.527], [0.163, 10.244, 18.701], [7.453, 1.885, 24.152], [0.494, 6.149, 20.392], [7.452, 8.603, 22.768], [2.201, 0.586, 24.521], [3.952, 1.881, 24.154], [7.55, 5.92, 20.375], [2.04, 9.959, 20.893], [8.264, 2.533, 14.546], [5.688, 8.949, 19.036], [2.296, 8.666, 19.442], [5.499, 5.03, 17.013], [6.985, 7.449, 14.696], [8.597, 3.985, 11.867], [1.991, 7.972, 15.643], [7.546, 10.159, 18.741], [0.587, 7.667, 18.902], [9.706, 5.202, 15.888], [0.174, 0.828, 15.311], [2.349, 10.408, 16.96], [7.153, 7.59, 19.349], [5.451, 1.855, 16.351], [7.41, 1.821, 16.246], [9.175, 0.904, 14.178], [5.599, 6.069, 12.93]]}, "structure_after_r2SCAN": {"cell_angstrom": [10.5, 10.5, 30.0], "elements": "O O O O O O Si O O O O Si O Si O O O O O O Si Si O O O Si O O Si Si O O Si O O O Si Si O O O Si O Si O Si O O O O O Si Si Si O O Si Si O Si O Si O Si O O O Si O O O Si O Hf Hf O O Hf O Hf Hf O O Hf O O Hf O O O O O Hf Hf Hf O O O O O O Hf O Hf O O O Hf O Hf O Hf Hf Hf O O Hf O O O O O O Hf O O O O O O O O Hf O O O Hf Hf O O Hf Hf O O Sc Sc Cs O Cs Cs O O Cs O O O O Sc Sc O", "tags": "0111001010010010101010111001010000101100101101000110011100100100110111011222112211222222211111112221222212221112211111212111122211211221212221111111111111111111", "positions_angstrom": [[5.513, 0.102, 5.726], [9.554, 0.734, 9.993], [0.415, 5.983, 13.122], [6.659, 7.174, 10.216], [1.048, 9.253, 6.49], [4.401, 6.578, 8.614], [4.327, 3.545, 9.842], [0.268, 1.223, 5.685], [5.588, 0.945, 12.704], [9.171, 1.807, 7.671], [7.974, 6.078, 5.557], [4.372, 1.989, 12.419], [6.774, 4.021, 6.535], [9.333, 6.546, 8.299], [8.102, 0.251, 12.206], [2.059, 8.61, 8.804], [8.958, 8.837, 10.76], [5.366, 3.629, 8.617], [9.198, 6.483, 9.911], [2.837, 3.448, 9.177], [5.257, 7.617, 9.526], [8.251, 4.642, 6.336], [4.607, 4.822, 10.818], [8.01, 6.944, 12.337], [4.573, 3.495, 13.062], [6.03, 10.327, 8.74], [4.247, 4.987, 6.572], [6.352, 0.035, 10.317], [10.263, 1.562, 8.824], [2.53, 8.434, 10.364], [8.074, 7.434, 7.744], [4.642, 2.486, 6.318], [9.298, 1.867, 6.051], [9.106, 3.44, 5.614], [0.178, 0.15, 12.264], [2.879, 0.58, 6.225], [6.488, 10.346, 11.945], [1.565, 5.932, 12.088], [4.71, 0.629, 8.2], [7.489, 8.835, 5.63], [2.97, 1.2, 12.824], [4.408, 0.924, 6.61], [1.732, 7.26, 11.098], [1.762, 0.665, 11.847], [7.22, 0.104, 7.687], [4.483, 5.044, 12.439], [5.75, 8.758, 8.503], [9.016, 5.047, 7.725], [2.831, 7.26, 6.669], [1.49, 1.984, 10.982], [2.276, 9.887, 11.037], [1.318, 0.357, 6.606], [1.547, 7.996, 7.396], [1.502, 3.36, 10.114], [3.056, 5.694, 12.777], [1.38, 4.658, 11.02], [7.268, 7.373, 6.311], [4.265, 6.544, 6.992], [6.241, 8.838, 12.469], [5.257, 3.793, 7.004], [1.049, 0.831, 8.142], [6.664, 7.379, 13.212], [5.643, 7.14, 6.35], [7.098, 10.354, 6.075], [4.446, 2.238, 10.802], [4.14, 8.196, 10.543], [0.276, 7.023, 7.679], [9.385, 10.301, 11.275], [7.778, 10.403, 15.378], [0.168, 3.086, 9.246], [8.124, 0.929, 5.413], [8.179, 7.39, 10.802], [3.18, 4.74, 18.592], [0.334, 1.473, 24.079], [0.334, 6.728, 24.077], [5.587, 2.626, 24.501], [2.147, 1.584, 20.547], [2.106, 3.078, 19.065], [9.088, 7.878, 24.502], [9.085, 9.313, 22.973], [0.35, 0.449, 20.391], [9.098, 9.514, 20.791], [2.079, 7.876, 24.503], [7.334, 6.73, 24.082], [7.334, 0.224, 22.493], [3.833, 0.224, 22.491], [2.084, 4.062, 22.98], [5.584, 7.877, 24.51], [9.084, 5.436, 24.451], [5.549, 4.869, 20.696], [5.891, 1.612, 20.432], [9.167, 6.782, 20.544], [7.265, 8.797, 16.474], [3.758, 0.876, 17.275], [7.336, 0.309, 20.384], [2.072, 4.25, 20.841], [7.338, 2.95, 22.686], [3.834, 5.475, 22.495], [0.337, 5.467, 22.498], [5.444, 8.413, 16.966], [0.336, 2.941, 22.688], [3.834, 6.726, 24.082], [5.581, 0.186, 24.447], [2.083, 9.311, 22.972], [0.398, 1.828, 18.809], [0.334, 8.191, 22.679], [2.087, 5.434, 24.452], [5.586, 4.066, 22.976], [2.037, 6.814, 20.773], [4.084, 0.754, 20.452], [3.958, 7.284, 19.204], [5.584, 9.314, 22.978], [9.088, 4.064, 22.98], [9.13, 8.21, 19.099], [8.767, 7.792, 17.128], [9.13, 4.27, 20.865], [9.18, 3.107, 19.073], [5.62, 9.556, 20.831], [2.082, 2.623, 24.509], [3.941, 2.114, 18.831], [3.834, 2.949, 22.691], [8.636, 2.124, 17.395], [3.969, 10.037, 18.834], [3.666, 5.613, 20.319], [2.133, 2.114, 17.035], [9.083, 0.183, 24.446], [3.835, 8.198, 22.693], [0.334, 0.217, 22.494], [7.769, 4.497, 18.666], [8.947, 1.547, 20.372], [7.333, 5.476, 22.498], [0.315, 4.339, 18.792], [0.685, 0.656, 17.079], [9.084, 2.625, 24.506], [5.582, 5.435, 24.45], [0.125, 9.81, 18.644], [7.334, 1.48, 24.075], [0.376, 5.716, 20.351], [7.333, 8.198, 22.691], [2.083, 0.181, 24.444], [3.833, 1.476, 24.076], [7.447, 5.558, 20.328], [1.922, 9.572, 20.829], [8.157, 2.412, 14.463], [5.495, 8.515, 19.007], [2.124, 8.264, 19.401], [5.481, 4.642, 17.085], [6.981, 7.574, 14.726], [8.881, 4.081, 12.285], [2.946, 7.371, 15.971], [7.382, 9.776, 18.492], [0.456, 7.206, 18.823], [9.878, 5.318, 16.122], [0.153, 0.744, 15.203], [2.271, 10.027, 16.77], [7.051, 7.254, 19.329], [5.286, 1.489, 16.214], [7.247, 1.731, 16.11], [9.09, 0.771, 14.188], [5.616, 6.106, 12.937]]}, "run_times": ["melt and quench of 2 cells with the learned potential PET-MAD, 64 runs (160 atoms): 2,066 to 4,854 s each on 4 vCPUs (AMD EPYC, Intel Xeon).", "r²SCAN relaxation, 127 runs (160 atoms): 124 to 1,353 s each on 16 vCPUs (AMD EPYC, Intel Xeon).", "HSE06 single point, 4 runs (160 atoms): 469 to 1,361 s each on 16 vCPUs (AMD EPYC, Intel Xeon)."]}